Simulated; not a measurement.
{"material": "amorphous Ge₄₀Se₅₂Te₈", "nominal_atomic_percent": {"Ge": 40.0, "Se": 52.0, "Te": 8.0}, "how_its_cells_were_made": "A learned potential (a NEP) cooled 6 melts of about 100 atoms (starting temperature 1200 K) at 0.7 K/ps, under 0.3 GPa, and another, PET-MAD, annealed them. VASP, in r²SCAN+rVV10 without spin, then relaxed each glass's atoms and volume at 0 K. The melts were cooled under a load, which was chosen to bring six trial glasses near their measured densities. So fast a quench leaves more disorder than a real glass has, and the composition may really crystallise or unmix.", "cell": "Number 4 of 6. One cell's values scatter about the glass's.", "atoms_in_the_cell": {"Ge": 40, "Se": 52, "Te": 8}, "structure": {"method": "A learned potential's quench, last relaxed in r²SCAN+rVV10 by our DFT code.", "cubic_cell_side_angstrom": 14.143, "positions_angstrom": {"Ge": [[0.63, 0.29, 10.68], [4.1, 14.03, 5.16], [14.05, 8.24, 11.36], [0.21, 0.98, 7.78], [5.63, 8.77, 4.69], [5.2, 1.79, 0.55], [5.0, 8.01, 11.18], [3.79, 13.8, 1.14], [10.54, 0.99, 0.74], [1.24, 2.67, 4.68], [3.35, 2.4, 8.1], [2.11, 7.09, 5.56], [10.53, 2.64, 6.85], [4.37, 4.33, 11.62], [7.21, 2.68, 1.79], [9.88, 9.22, 9.47], [1.45, 4.63, 0.57], [13.56, 1.67, 0.13], [7.37, 5.77, 3.81], [12.35, 10.54, 2.25], [8.83, 8.38, 2.5], [10.46, 4.79, 1.44], [9.8, 11.53, 0.76], [11.41, 0.13, 9.49], [6.38, 12.15, 7.18], [12.76, 7.14, 13.34], [2.77, 10.96, 6.01], [3.06, 10.92, 12.86], [11.59, 1.26, 4.29], [4.66, 5.55, 6.45], [8.26, 12.34, 9.63], [6.17, 10.74, 2.39], [7.62, 6.56, 10.89], [13.99, 7.88, 1.25], [1.06, 10.04, 0.94], [10.78, 5.59, 8.02], [8.36, 2.99, 12.41], [13.18, 7.75, 7.36], [6.79, 12.83, 13.42], [13.48, 11.14, 9.05]], "Se": [[3.25, 7.01, 7.66], [12.53, 8.35, 3.11], [6.62, 7.52, 12.84], [1.74, 6.57, 1.9], [3.43, 9.71, 0.72], [10.49, 6.78, 14.09], [11.99, 12.59, 7.87], [12.14, 2.29, 8.71], [8.83, 4.11, 7.55], [6.75, 4.26, 10.84], [10.49, 11.81, 3.04], [3.53, 12.1, 3.95], [14.05, 6.3, 5.64], [9.47, 13.47, 13.52], [1.29, 0.83, 13.17], [5.36, 3.52, 7.44], [4.03, 13.09, 12.82], [5.97, 12.98, 9.39], [0.32, 11.58, 2.61], [3.27, 6.41, 11.2], [2.19, 9.12, 4.41], [12.22, 9.86, 10.62], [8.04, 4.46, 0.36], [6.41, 7.79, 9.26], [6.29, 13.25, 1.76], [5.07, 10.16, 6.93], [12.54, 14.09, 1.4], [9.96, 0.54, 6.08], [0.31, 3.03, 1.9], [9.11, 0.43, 9.83], [1.3, 3.27, 7.26], [9.24, 1.61, 2.64], [11.5, 2.67, 13.42], [8.84, 10.84, 11.29], [3.55, 1.85, 4.03], [6.44, 1.35, 12.66], [1.32, 12.15, 9.9], [6.78, 6.69, 6.01], [11.92, 3.56, 5.21], [11.73, 10.45, 14.07], [0.22, 9.84, 7.24], [12.55, 13.82, 11.47], [7.78, 10.03, 4.32], [6.53, 7.27, 2.21], [7.82, 10.27, 0.44], [9.67, 6.07, 3.69], [6.46, 13.89, 5.56], [6.45, 3.62, 3.85], [0.7, 11.11, 12.97], [3.88, 10.05, 10.79], [3.44, 5.44, 4.43], [8.63, 11.43, 7.44]], "Te": [[4.18, 4.33, 0.18], [2.82, 2.35, 10.68], [10.19, 6.55, 10.56], [14.14, 4.95, 12.62], [13.7, 6.33, 9.46], [3.09, 13.95, 7.59], [10.7, 8.04, 6.72], [14.09, 0.27, 5.15]]}}, "density": {"method": "The volume that VASP's r²SCAN+rVV10 gave after the learned potential's quench.", "known_error": "It was about 4% under the measured density in 32 chalcogenide glasses and films.", "g_per_cm3": 4.72}, "thermal_conductivity": {"method": "Calculated by the harmonic theory of Allen and Feldman, in r²SCAN+rVV10 without spin, by our plane-wave PAW DFT code. That relaxed the cell's atoms again at its volume, to 0.003 eV/Å, and found its force constants by perturbation theory, at 300 eV and Γ. They were interpolated to 4×4×4 wavevectors, with the long-ranged forces of the Born charges. A mode's diffusivity sums its couplings to the others by the heat flux, and we gave that sum's delta function a Gaussian's standard deviation of 0.4 meV, which is four spacings of the lower half of the modes. The modes have Bose–Einstein statistics, and the structure is frozen at every temperature. Anharmonicity, the long free paths of sound waves, any electrons' heat and a film's interfaces are left out.", "known_error": "It usually reads low, and it failed its check on changes. For about 35 chalcogenide glasses and films at room temperature, it gave a median of about 0.75 of the measured value, and 0.6 to 1.15 for eight in ten. Most bulk selenides read about 0.7, as did Ge₂Sb₂Te₅, the best-measured film, while one laboratory's films and two Te-rich glasses mostly read high. It followed the changes among bulk Ge–Ga–Se glasses, but among like tellurides it did worse than assuming none. Other temperatures are unchecked, and many such glasses soften or crystallise below 600 K.", "at_300_k_w_per_m_k": 0.173, "along_x_y_and_z_at_300_k_w_per_m_k": [0.182, 0.199, 0.138], "by_temperature_w_per_m_k": {"100 K": 0.155, "150 K": 0.165, "200 K": 0.169, "250 K": 0.172, "300 K": 0.173, "400 K": 0.174, "500 K": 0.175, "600 K": 0.175}}, "dielectric_response": {"method": "Perturbation theory in r²SCAN+rVV10 by our DFT code, on one shifted k-point, with the ions' part from the harmonic modes at Γ. One soft mode can dominate that part in a cell.", "known_error": "These weren't checked against measurements, and defect levels in a quenched cell's gap can inflate them. In 99 chalcogenide cells the electronic constant was a median 6% above that of a method in VASP, and the static one 9%. In this cell, the program warned that the k-points may be too few for this response.", "electronic_dielectric_constant": 10.3, "static_dielectric_constant": 19.4, "mean_born_charges_e": {"Ge": 2.36, "Se": -1.63, "Te": -1.2}}, "run_times": ["r²SCAN+rVV10 relaxation, perturbation theory with a field and Allen–Feldman sums in our DFT code (100 atoms): 1,070 s on 16 vCPUs (AMD EPYC)."]}